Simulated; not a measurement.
{"reaction": "GeH3(OtBu) → GeH2 + tBuOH", "what": "Reductive elimination of H–OtBu from (tert-butoxy)germane, in the gas", "ligands": {"OtBu": "tert-butoxo"}, "about": "Each species is calculated as one uncharged molecule in vacuum, in its lowest form found, whatever its form in a real solid, liquid or vapour. Molecules are chosen to fill series, and some have never been made.", "series": ["Reductive elimination of H–OtBu from MH3(OtBu), in the gas", "Reductive elimination of H–X from GeH3X, in the gas"], "method": {"program": "The DFT code, in Gaussian basis sets, with all electrons and scalar relativity (X2C).", "structures": "Shapes, conformers and spins were searched with the learned potential OrbMol-v2. The lowest few of each spin were then relaxed in PBE0-D3(BJ), which also gave the harmonic vibrations. That used x2c-TZVPPall on C and H, and the energies' basis on other atoms.", "energies": "Single points on those structures, each with a search for lower electronic states, in x2c-TZVPPall (quadruple zeta from K on) with added diffuse functions, and with no counterpoise correction. Open shells are unrestricted, and so is a singlet where that lowers it. Each species has the spin that is lowest in ωB97M-V, which is the main method. ωB97M(2) is a double hybrid.", "CCSD(T)": "On restricted Hartree–Fock orbitals, in x2c-TZVPPall, plus MP2's change on going to x2c-QZVPPall with added diffuse functions. Hf to Hg instead have cc-pwCVTZ-PP and cc-pwCVQZ-PP, with core potentials. The valence is correlated, with any shells just under it, and the rest is frozen. It isn't extrapolated to a complete basis.", "thermal_terms": "An ideal gas at 1 bar, of rigid rotors with PBE0-D3(BJ)'s unscaled harmonic vibrations. The entropy of modes under about 100 cm⁻¹ is damped by Grimme's formula. Only one conformer counts, so entropies and free energies of floppy molecules are rough. All the methods share these terms, and the spin–orbit shift.", "charges_and_bond_orders": "Intrinsic charges and spin populations come from the DFT code's own form of intrinsic atomic orbitals, and bond orders are Wiberg–Mayer indices in similar orbitals.", "spin_orbit_coupling": "Only degenerate radicals' first-order lowering is counted, from their PBE0 orbitals, or for a free atom from the DFT code's built-in PBE atom."}, "check_against_measurements": "This reaction counts as unchecked, as the check had too few cases like it. On 16 measured enthalpies of reductive elimination (of H2, CH4, SiH4 or a halogen, mostly from groups 13 and 14), ωB97M-V is off by a mean of 11 kJ/mol (3.7%), and passes the marks that were set beforehand.", "check_of_the_search": "Of 139 random reactions that were searched again, with 2.5 times the effort and other random starts, 0 of 263 species and 2 of 32 saddles came out over 4 kJ/mol lower. The largest fall in a barrier was 41 kJ/mol (13%). The reaction enthalpies moved by a mean of 0.1 kJ/mol (0.04%). That leaves out 1 whose repeat hadn't ended.", "products_less_reactants": {"enthalpy_at_298_K_kJ_per_mol": {"ωB97M-V": 158.7, "PBE0-D3(BJ)": 168.3, "r²SCAN-D4": 180.8, "ωB97M(2)": 171.9, "CCSD(T)": 166.4}, "agreement": "The 5 values agree on its sign. They span 22 kJ/mol, or 14% of ωB97M-V's.", "its_parts_kJ_per_mol": {"ωB97M-V electronic energy": 161.7, "spin–orbit shift": 0.0, "PBE0-D3(BJ) zero-point energy": -7.1, "heating to 298 K": 4.0}, "PBE0-D3(BJ)_entropy_at_298_K_J_per_mol_K": 157, "ωB97M-V_Gibbs_energy_at_1_bar_kJ_per_mol": {"298 K": 112, "500 K": 79, "700 K": 47}, "D3(BJ)_dispersion's_part_of_PBE0's_value_kJ_per_mol": 9.8}, "barrier": {"path": "One step, in the reactant's spin, in which a hydrogen moves from the centre to the ligand, which leaves. No other mechanism was searched, and one may be faster.", "search": "It's the lowest found in 24 tries with the learned potential OrbMol-v2, refined in PBE0-D3(BJ). Only the potential's own saddle, which lies close by, was followed downhill to both sides.", "check_against_measurements": "This reaction counts as unchecked, as the check had too few cases like it. A check on 9 measured activation energies (of β-hydride elimination from alkyls of B, Al and Ga, and of the decay of SiH4, Si2H6 and GeH4) missed its marks, as only 5 gave a saddle in PBE0. With ωB97M-V added for such saddles, 9 of the same cases give one, and ωB97M-V is off by a mean of 10 kJ/mol (6.3%), and most on Si2H6, whose saddle lies under its products. Its changes between like molecules are 83% off, and too few are clear for a verdict.", "from_the_separate_reactants_to_the_saddle_without_tunnelling": {"enthalpy_at_298_K_kJ_per_mol": {"ωB97M-V": 231.6, "PBE0-D3(BJ)": 221.3, "r²SCAN-D4": 212.6, "ωB97M(2)": 234.8, "CCSD(T)": 231.1}, "agreement": "The 5 values agree on its sign. They span 22 kJ/mol, or 10% of ωB97M-V's.", "its_parts_kJ_per_mol": {"ωB97M-V electronic energy": 240.7, "spin–orbit shift": 0.0, "PBE0-D3(BJ) zero-point energy": -9.1, "heating to 298 K": 0.1}, "PBE0-D3(BJ)_entropy_at_298_K_J_per_mol_K": 2, "ωB97M-V_Gibbs_energy_at_1_bar_kJ_per_mol": {"298 K": 231, "500 K": 231, "700 K": 230}, "D3(BJ)_dispersion's_part_of_PBE0's_value_kJ_per_mol": -0.2}, "saddle_in_PBE0-D3(BJ)": {"imaginary_wavenumber_cm⁻¹": 1514, "breaking": [{"bond": "Ge–H", "length_Å": 1.623, "order": 0.65}, {"bond": "Ge–O", "length_Å": 1.983, "order": 0.71}], "forming": [{"bond": "O–H", "length_Å": 1.367, "order": 0.28}], "moving_hydrogen's_intrinsic_charge_e": 0.2, "centre's_intrinsic_charge_e": 0.34, "atoms_Å": "Ge 0.000 0.000 0.000; H 0.983 0.067 1.193; H -1.442 0.736 0.105; H 0.367 -1.314 -0.725; C -1.661 0.823 2.897; C -2.067 -0.468 2.201; C -1.312 -1.655 2.772; C -3.568 -0.678 2.302; O -1.773 -0.396 0.795; H -1.916 0.780 3.957; H -2.181 1.675 2.456; H -0.585 0.990 2.817; H -1.510 -1.761 3.840; H -0.234 -1.526 2.644; H -1.614 -2.574 2.269; H -4.099 0.163 1.852; H -3.858 -1.589 1.776; H -3.877 -0.764 3.346"}}, "rates": {"method": "Transition-state theory for this one path, with no tunnelling or recrossing. It's capped where the step or its reverse would outrun the collisions of hard spheres 5 Å across. It's the forward rate alone, in the high-pressure limit, so a small molecule at a reactor's pressure can be far slower, and a surface far faster. The rates aren't checked against measurements, and an error of 10 kJ/mol changes one 8-fold at 300 °C. The methods share their entropies, whose error can be tenfold too, and isn't in the spread.", "200 °C": {"log10_of_the_rate_per_s": {"ωB97M-V": -12.5, "PBE0-D3(BJ)": -11.3, "r²SCAN-D4": -10.4, "ωB97M(2)": -12.8, "CCSD(T)": -12.4}, "spread_across_methods_in_powers_of_ten": 2.4, "in_ωB97M-V": {"set_by": "the saddle", "ΔH_kJ_per_mol": 231, "log10_of_the_prefactor_of_exp(−ΔH/RT)_per_s": 13.1}}, "300 °C": {"log10_of_the_rate_per_s": {"ωB97M-V": -7.9, "PBE0-D3(BJ)": -7.0, "r²SCAN-D4": -6.2, "ωB97M(2)": -8.2, "CCSD(T)": -7.9}, "spread_across_methods_in_powers_of_ten": 2.0, "in_ωB97M-V": {"set_by": "the saddle", "ΔH_kJ_per_mol": 231, "log10_of_the_prefactor_of_exp(−ΔH/RT)_per_s": 13.1}}, "400 °C": {"log10_of_the_rate_per_s": {"ωB97M-V": -4.7, "PBE0-D3(BJ)": -3.9, "r²SCAN-D4": -3.3, "ωB97M(2)": -5.0, "CCSD(T)": -4.7}, "spread_across_methods_in_powers_of_ten": 1.7, "in_ωB97M-V": {"set_by": "the saddle", "ΔH_kJ_per_mol": 231, "log10_of_the_prefactor_of_exp(−ΔH/RT)_per_s": 13.2}}}, "species": [{"species": "GeH3(OtBu)", "name": "(tert-butoxy)germane", "formula": "C4H12GeO", "spin": "singlet", "starts_relaxed": {"by the learned potential": 24, "by DFT, until clearly higher": 3}, "in_PBE0-D3(BJ)": {"bonds_to_the_centre": [{"ligand": "H", "count": 2, "distances_Å": {"Ge–H": 1.533}, "bond_order": 0.92, "relaxed_force_constant_N_per_m": 262, "ligand's_intrinsic_charge_e": -0.12}, {"ligand": "H", "count": 1, "distances_Å": {"Ge–H": 1.523}, "bond_order": 0.96, "relaxed_force_constant_N_per_m": 276, "ligand's_intrinsic_charge_e": -0.08}, {"ligand": "OtBu", "count": 1, "distances_Å": {"Ge–O": 1.775}, "bond_order": 0.8, "relaxed_force_constant_N_per_m": 375, "ligand's_intrinsic_charge_e": -0.42}], "angles_degrees": {"H–Ge–H": [110, 111], "H–Ge–O": [103, 110, 111]}, "centre's_charge_e": {"intrinsic": 0.73, "Bader": 1.68}, "dipole_moment_D": 1.14, "highest_filled_level_eV": -7.57, "orbital_gap_eV": 7.33, "zero_point_energy_kJ_per_mol": 391.7, "entropy_at_298_K_J_per_mol_K": 387, "strongest_harmonic_infrared_bands_[cm⁻¹,km/mol]": [[854, 207], [1003, 88], [1227, 121], [2132, 211], [2182, 109]], "atoms_Å": "Ge 0.000 0.000 0.000; H 1.185 -0.448 0.862; H -0.026 1.529 -0.084; H 0.055 -0.627 -1.387; C -1.552 0.826 2.631; C -1.880 -0.541 2.045; C -1.142 -1.638 2.801; C -3.379 -0.784 2.092; O -1.533 -0.600 0.661; H -1.891 0.891 3.666; H -2.041 1.615 2.058; H -0.474 1.012 2.629; H -1.438 -1.653 3.852; H -0.062 -1.485 2.758; H -1.370 -2.610 2.362; H -3.905 -0.004 1.540; H -3.615 -1.746 1.635; H -3.741 -0.789 3.122"}}, {"species": "GeH2", "name": "germylene", "formula": "H2Ge", "spin": "singlet", "spins_tried": ["singlet", "triplet"], "starts_relaxed": {"by the learned potential": 18, "by DFT, until clearly higher": 6}, "in_PBE0-D3(BJ)": {"bonds_to_the_centre": [{"ligand": "H", "count": 2, "distances_Å": {"Ge–H": 1.589}, "bond_order": 0.99, "relaxed_force_constant_N_per_m": 214, "ligand's_intrinsic_charge_e": -0.1}], "angles_degrees": {"H–Ge–H": [91]}, "centre's_charge_e": {"intrinsic": 0.2, "Bader": 0.81}, "dipole_moment_D": 0.24, "highest_filled_level_eV": -6.96, "orbital_gap_eV": 3.93, "zero_point_energy_kJ_per_mol": 28.4, "entropy_at_298_K_J_per_mol_K": 220, "strongest_harmonic_infrared_bands_[cm⁻¹,km/mol]": [[932, 56], [1906, 318], [1917, 357]], "atoms_Å": "Ge 0.000 0.000 0.000; H 1.074 0.072 -1.170; H 0.936 -0.985 0.825"}}, {"species": "tBuOH", "name": "tert-butanol", "formula": "C4H10O", "smiles": "CC(C)(C)O", "spin": "singlet"}], "run_times": ["search over shapes, conformers and spins, with the learned potential OrbMol-v2, 3 runs (3 to 18 atoms): 16 to 79 s each on 4 vCPUs (AMD EPYC).", "PBE0-D3(BJ) relaxations and vibrations, in the DFT code (18 atoms): 197 s on 8 vCPUs (AMD EPYC).", "single points in four functionals, with PBE0's charges and bond orders, in the DFT code, 2 runs (18 atoms): 97 to 99 s each on 8 vCPUs (AMD EPYC).", "PBE0-D3(BJ) relaxations and vibrations, in the DFT code, 2 runs (3 to 15 atoms): 26 to 30 s each on 4 vCPUs (AMD EPYC).", "single points in four functionals, with PBE0's charges and bond orders, in the DFT code, 2 runs (3 to 15 atoms): 13 to 38 s each on 4 vCPUs (AMD EPYC).", "CCSD(T) in a triple-zeta basis, and MP2 in a quadruple-zeta one, in the DFT code, 3 runs (15 to 18 atoms): 28 to 254 s each on 16 vCPUs (AMD EPYC).", "CCSD(T) in a triple-zeta basis, and MP2 in a quadruple-zeta one, in the DFT code (3 atoms): 5 s on 4 vCPUs (AMD EPYC).", "search for the saddle point, with the learned potential OrbMol-v2 (18 atoms): 324 s on 4 vCPUs (AMD EPYC).", "PBE0-D3(BJ) saddle search and vibrations, in the DFT code (18 atoms): 106 s on 8 vCPUs (AMD EPYC)."]}